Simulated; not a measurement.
{"formula": "Y3In3HfTe8", "space_group": "R-3m", "property": "plasma frequency and Fermi velocity", "method": {"name": "r²SCAN+rVV10", "program": "The DFT code and BoltzTraP2 26.3.1", "known_error": "In our tests on 28 metals, its plasma frequencies missed the measured ones by 13% in the median and were mostly too high, most of all in the magnets Fe and FeSn, at 1.7 and 2.6 times the measured."}, "notes": ["BoltzTraP2 interpolated the bands from 891 irreducible k-points. The sums over the Fermi surface are at 300 K, without spin–orbit coupling. The plasma frequency is Drude's, unscreened. All electrons are taken to have one mean free path λ, which isn't calculated. Correlations that make electrons heavier are left out."], "caution": "Some of these results are doubtful; see the notes after them.", "values": {"plasma_frequency_eV": 0.63, "rms_fermi_velocity_1e5_m_per_s": 2.98, "resistivity_times_mean_free_path_1e-16_ohm_m2": 425, "lowest_plasma_frequency_eV": 0.6, "highest_plasma_frequency_eV": 0.65, "resistivity_times_mean_free_path_along_best_axis_1e-16_ohm_m2": 378, "resistivity_times_mean_free_path_along_worst_axis_1e-16_ohm_m2": 570}, "structure": {"cell": {"a": 8.589, "c": 23.986}, "sites": [["Y", "9d", 0.5, 0, 0.5], ["In", "9e", 0.5, 0, 0], ["Hf", "3b", 0, 0, 0.5], ["Te", "6c", 0, 0, 0.2415], ["Te", "18h", 0.1588, 0.8412, 0.5722]], "relaxed_in": "r²SCAN+rVV10", "starting_structure": "a calculated one from the Alexandria database"}, "ground_state": {"method": "r²SCAN+rVV10", "program": "dft", "energy_above_hull_meV_per_atom": 33, "magnetic_order": "none"}, "notes_on_the_results": {"notes": ["The plasma frequency is 0.65 eV in the ab plane and 0.60 along c, with a root mean square of 0.63. On their own k-mesh, these sums have 0.058 states per eV and atom at the Fermi level.", "The resistivity times λ is 378 × 10⁻¹⁶ Ω m² in the ab plane and 570 along c, with a harmonic mean of 425.", "In this method it has few carriers, whose number rests on a slight overlap of the bands, so these figures are only rough.", "The remaining notes are on the crystal's structure and ground state.", "The ground state's bands, in r²SCAN+rVV10, touch or overlap only slightly, and that functional can close a real gap."]}, "run_times": {"this_property": ["r²SCAN+rVV10 single point with band energies, 9 runs (15 atoms, 108 k-points): from 12 s (bands at 28 k-points) to 2.2 min (bands at 891 k-points) on 16 vCPUs (AMD EPYC), summing to 8.1 min.", "BoltzTraP2, band interpolation and Boltzmann transport, 5 runs (15 atoms, 4 bands): from 2 s (28 irreducible k-points) to 5 s (891 irreducible k-points) on 4 vCPUs (Intel Xeon), summing to 15 s.", "Together these used 2.2 vCPU-hours."]}}